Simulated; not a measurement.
{"formula": "Si3N4", "space_group": "Fd-3m", "property": "sound speeds, the Debye temperature, and rough estimates of the thermal conductivity", "method": {"name": "Christoffel's equation for sound, starting from the crystal as relaxed in r²SCAN", "program": "VASP 6.6.1", "run_in": "r²SCAN", "by_quantity": ["Debye temperature, longitudinal speed of sound, transverse speed of sound: r²SCAN, from the elastic constants"], "in_general": "The elastic constants, from strained cells in the ground state's own method, give the speeds and the Debye temperature. Cahill's model gives the conductivity of a glass, and Slack's formula a rough one for the crystal, with no scattering calculated and the anharmonicity guessed from Poisson's ratio. In our test on 51 measured crystals, with r²SCAN's elastic constants, Slack's was typically off by a factor of 2.6, either way. The ground state's own program gives the stresses. Our own scripts fit the elastic constants to them, and apply the published formulas."}, "structure": {"origin_choice": 2, "cell": {"a": 7.73}, "sites": [["Si", "8a", 0.125, 0.125, 0.125], ["Si", "16d", 0.5, 0.5, 0.5], ["N", "32e", 0.2574, 0.2574, 0.2574]], "relaxed_in": "r²SCAN", "starting_structure": "a calculated one from the Open Quantum Materials Database"}, "values": {"longitudinal_sound_speed_of_a_polycrystal_in_km/s": 12.96, "shear_sound_speed_of_a_polycrystal_in_km/s": 8.24, "Debye_mean_of_the_sound_speeds_in_km/s": 8.97, "highest_sound_speed_in_any_direction_in_km/s": 14.02, "lowest_sound_speed_in_any_direction_in_km/s": 6.72, "acoustic_impedance_of_a_polycrystal_in_MRayl": 52.3, "Debye_temperature_from_the_elastic_constants_in_K": 1321, "least_lattice_thermal_conductivity_at_300_K_by_Cahill's_model_in_W/(m_K)": 1.84, "lattice_thermal_conductivity_at_300_K_by_Slack's_formula_in_W/(m_K)": 136.6}, "notes_on_the_results": {"notes": ["Sound, from the elastic constants by VASP's r²SCAN: in a polycrystal 12.96 km/s lengthwise and 8.24 in shear, from a bulk modulus of 312 GPa, a shear modulus of 274 GPa and a density of 4.03 g/cm³. Its acoustic impedance is 52.3 MRayl.", "The three waves' speeds in km/s are 11.73, 9.45 and 9.45 along a. Over all directions they range from 6.72 to 14.02.", "Debye temperature: 1321 K, from a mean speed of 8.97 km/s, which is over the single crystal's directions and weights the slowest waves most.", "Cahill's model gives 1.84 W/(m K) at 300 K for the conductivity that its lattice would have as a glass, which is roughly the least that it could have.", "Slack's formula gives 140 W/(m K) at 300 K, for 14 atoms in the primitive cell and a Grüneisen parameter of 1.15, which is only guessed from Poisson's ratio, 0.16. No scattering of phonons was calculated."]}, "run_times": {"this_calculation": ["The learned potential PET-OMat, finite-difference Hessian to precondition DFT's relaxation, 2 runs (14 atoms): 8 to 10 s each on 4 vCPUs (AMD EPYC).", "VASP, r²SCAN relaxation in a fixed cell for the elastic constants, 2 runs (14 atoms, 6×6×6 k-mesh, 3 steps): 2.5 to 2.8 min each on 16 vCPUs (Intel Xeon).", "Together these used 85 vCPU-minutes."]}}